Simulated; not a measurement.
{"formula": "BaSi(PO4)2", "space_group": "C2/m", "property": "electronic permittivity and Born charges", "method": {"name": "HSE06 perturbation theory, with the ions held, on the structure from r²SCAN", "program": "dft", "known_error": "In our tests of HSE06 on 19 crystals without moments, the electronic permittivity was typically 2% from the measured one, and at worst 35% too low."}, "notes": ["The indices and the reflectance, at normal incidence, hold well below the gap and above the vibrations, and the polarisability is by Clausius and Mossotti's relation. A single permittivity is a mean over directions, and the single index and the reflectance follow from the mean electronic permittivity. The principal indices are listed lowest first, and the birefringence is their spread.", "Tensors have x along a and y in the plane of a and b, and a Born tensor is that of the atom at its site's listed position, with a row for each direction of the field. An element's sites are numbered in the structure's order.", "The structure's stability wasn't tested in HSE06.", "The remaining notes are on the crystal's structure and ground state.", "The gap in r²SCAN is typically 20 to 30% too narrow, by our tests."], "structure": {"cell": {"a": 7.902, "b": 4.974, "c": 7.658, "beta": 94.73}, "sites": [["Ba", "2a", 0, 0, 0], ["Si", "2c", 0, 0, 0.5], ["P", "4i", 0.3658, 0, 0.6909], ["O", "4i", 0.2171, 0, 0.5524], ["O", "4i", 0.3203, 0, 0.8793], ["O", "8j", 0.0233, 0.2478, 0.3348]], "relaxed_in": "r²SCAN", "starting_structure": "a calculated one from the Open Quantum Materials Database"}, "values": {"electronic_permittivity": 2.67, "refractive_index": 1.63, "principal_refractive_indices": [1.619, 1.64, 1.645], "birefringence": 0.026, "reflectance_below_the_gap": 0.058, "electronic_polarisability_Å3_per_formula_unit": 12.8, "electronic_permittivity_tensor": [[2.62, 0, -0.01], [0, 2.69, 0], [-0.01, 0, 2.7]], "born_charges_e": [{"site": "Ba", "mean": 2.71, "tensor": [[2.49, 0, 0.02], [0, 2.62, 0], [-0.19, 0, 3.02]]}, {"site": "Si", "mean": 4.29, "tensor": [[4.49, 0, -0.59], [0, 4.44, 0], [0.5, 0, 3.96]]}, {"site": "P", "mean": 3.59, "tensor": [[3.49, 0, 0.26], [0, 3.74, 0], [-0.14, 0, 3.54]]}, {"site": "O1", "mean": -1.75, "tensor": [[-2.5, 0, -0.81], [0, -1.14, 0], [-0.76, 0, -1.6]]}, {"site": "O2", "mean": -1.68, "tensor": [[-1.56, 0, 0.29], [0, -1.4, 0], [0.37, 0, -2.08]]}, {"site": "O3", "mean": -1.83, "tensor": [[-1.46, -0.68, 0.27], [-0.72, -2.36, 0.37], [0.18, 0.37, -1.67]]}]}, "ground_state": {"method": "r²SCAN", "program": "dft", "energy_above_hull_meV_per_atom": 0, "magnetic_order": "none"}, "run_times": {"this_property": ["HSE06 single point (12 atoms, 18 k-points): 6 s on 16 vCPUs (AMD EPYC).", "HSE06 DFPT permittivity and Born charges with their ground state (12 atoms, 18 k-points, 32-point k-mesh for the field's response in a reduced basis, 18-point k-mesh for the exact exchange in that response): 8.3 min on 16 vCPUs (AMD EPYC).", "Together these used 2.2 vCPU-hours."]}}